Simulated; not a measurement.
{"formula": "InVSe2", "space_group": "Cm", "property": "effective masses", "method": {"name": "r²SCAN+rVV10 without spin–orbit coupling or phonons, as the bare bands' conductivity masses, averaged over each edge's carriers at 300 K", "program": "The DFT code and BoltzTraP2 26.3.1", "known_error": "We have no test on magnets, whose masses depend strongly on the functional."}, "notes": ["The layers lie in the bc plane.", "A carrier's mass is the harmonic mean over directions.", "The distance to the next band is the least at one k-point, among the states within 0.1 eV of the edge.", "A density-of-states mass is that of one band with both spins which would hold as many carriers.", "Spin–orbit coupling on its heavy atoms can change the masses markedly.", "The moments are held in their order, which a real crystal may have lost at 300 K. Another order, even of nearly the same energy, can halve or double a heavy mass.", "Coordinates of k are in the reciprocal axes of the conventional cell.", "The remaining notes are on the crystal's structure and ground state.", "r²SCAN+rVV10 can choose the wrong magnetic order, or give one to a crystal that really has none."], "caution": "Some of these results are doubtful; see the notes after them.", "structure": {"cell": {"a": 16.421, "b": 3.719, "c": 6.177, "beta": 95.69}, "sites": [["In", "2a", 0, 0, 0], ["In", "2a", 0.4235, 0, 0.5659], ["V", "2a", 0.2086, 0, 0.1342], ["V", "2a", 0.7046, 0, 0.5551], ["Se", "2a", 0.1072, 0, 0.4066], ["Se", "2a", 0.2811, 0, 0.7769], ["Se", "2a", 0.6264, 0, 0.9084], ["Se", "2a", 0.8055, 0, 0.2813]], "relaxed_in": "r²SCAN+rVV10", "starting_structure": "a calculated one from the Alexandria database"}, "values": {"electron_mass_mₑ": 1.2, "electron_masses_by_direction_mₑ": {"along b": 0.81, "at 16° from the normal to the bc plane": 1.0, "at 16° from c": 3.9}, "electron_mass_within_layers_mₑ": 1.3, "electron_density_of_states_mass_mₑ": 1.4, "effective_density_of_conduction_states_at_300_K_per_cm3": 4.1e+19, "conduction_bottom_at": "near k = (1, 0.43, 0)", "distance_to_the_next_conduction_band_of_its_spin_eV": 0.21, "distance_to_the_conduction_bottom_of_the_other_spin_eV": 0.31, "hole_mass_mₑ": 0.99, "hole_masses_by_direction_mₑ": {"at 18° from a": 0.59, "along b": 1.2, "at 18° from the normal to the ab plane": 2.0}, "hole_mass_within_layers_mₑ": 1.3, "hole_density_of_states_mass_mₑ": 0.73, "effective_density_of_valence_states_at_300_K_per_cm3": 1.6e+19, "valence_top_at": "zone-boundary point k = (0, 0, 0.5)", "distance_to_the_next_valence_band_of_its_spin_eV": 0.23, "distance_to_the_valence_top_of_the_other_spin_eV": 0.26}, "ground_state": {"method": "r²SCAN+rVV10", "program": "dft", "energy_above_hull_meV_per_atom": 126, "magnetic_order": "ferromagnetic", "kind_of_order_is_decided_in_this_method": false}, "notes_on_the_results": {"notes": ["HSE06 puts the conduction bottom at zone-boundary point k = (1, 0, −0.5), so the electrons' masses may differ from these.", "HSE06 puts the valence top near k = (0.79, 0.04, −0.17), so the holes' masses may differ from these.", "The gap of these bands, 0.18 eV, is well under HSE06's, 0.41, but HSE06 can overstate the gaps of such compounds, so either may be the nearer.", "The real crystal may be a metal, without these band edges.", "The remaining notes are on the crystal's structure and ground state.", "The crystal's relaxation began in space group R3m with 4 atoms in the primitive cell, and didn't keep that symmetry.", "The magnetic order is undecided, since an order that lay near or below parallel spins in rougher runs has no final run on this structure.", "Calculated moments can open a gap as narrow as this crystal's in one that is really a metal, as r²SCAN's do in TaSe₂, though a real gap may also be wider."]}, "run_times": {"this_property": ["r²SCAN+rVV10 single point with band energies, 6 runs (8 atoms, 200 k-points, spin-polarised): from 26 s (bands at 82 k-points) to 59 s (bands at 320 k-points) on 16 vCPUs (Intel Xeon), summing to 4.3 min.", "BoltzTraP2, band interpolation and Boltzmann transport (8 atoms, 6 bands, 596 irreducible k-points): 7 s on 4 vCPUs (Intel Xeon).", "Together these used 70 vCPU-minutes."]}}